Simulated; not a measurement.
{"conductor": "Re (hcp)", "boundary": "(30-31)[1-210] symmetric tilt boundary", "disorientation_deg": 20, "series": ["The resistance of grain boundaries in Re (hcp): symmetric tilt about [1-210]", "The resistance of grain boundaries in Re (hcp): twins by 180° about the boundary's normal", "The resistance of the (30-31)[1-210] symmetric tilt boundary in hcp conductors"], "method": "Landauer transmission at zero bias between two semi-infinite perfect crystals, from plane-wave PAW DFT in our DFT code, in r²SCAN, PBEsol, LAK (the meta-GGA of Lebeda, Aschebrock and Kümmel) and PBEsol+SOC (with spin–orbit coupling), all on one structure. The junction's potential comes from a slab of 138 atoms, with about 15 Å or more of each crystal, k-points that span 38 Å or more, a Gaussian smearing of 0.1 eV and no search for lower electronic states. Each crystal's potential comes from a bulk run of its own. The plane waves fade out smoothly around 420 eV in r²SCAN, 330 eV in PBEsol, 570 eV in LAK and 330 eV in PBEsol+SOC. The conductance per area, G, is averaged over the electrons' energies at 300 K, with the atoms at rest, and is summed over 642 inequivalent k-points in r²SCAN, which the program refined. With G₁ and G₂ the perfect crystals' ballistic conductances, the specific resistance is 1/G − (1/G₁ + 1/G₂)/2, a formula that takes the arriving electrons' directions to be randomised. 1 fΩ m² is 10⁻¹⁵ Ω m². In r²SCAN, PBEsol, LAK and PBEsol+SOC we left out the program's second self-consistent run, at 300 K and on refined k-points.", "structure_found_by": "The clean boundary is flat, ordered and at 0 K. 1,894 trials on interatomic potentials, ranked by the learned potential PET-MAD, proposed its forms. r²SCAN relaxed the best in a periodic bicrystal, whose boundaries are about 13 Å apart, and this is the lowest that ended soundly, or the simplest that ties with it. It was then set between two perfect crystals at r²SCAN's lattice, which were held at the offset of that bicrystal's grains, and r²SCAN relaxed the 24 Å between them again, in a slab with about 7 Å or more of each.", "tests": "On 15 ordered grain boundaries in 11 conductors, 25 Å of each crystal in the slab changed the resistance by at most 0.5%. Relaxing a region about 10 Å thicker around each of those boundaries changed its resistance by at most 2%. As a second code, SIESTA with TBtrans repeated 200 of our smaller ordered boundaries in PBEsol, on the same structures and by the same formula. Of those, 95 had a guest, and 183 were drawn at random. It gave no result on 2 more. Our DFT code's whole resistance differed from SIESTA's by a median 1.3%, and by at most 20%.", "lab_check": "This method missed its lab check. As a share of what measured polycrystals show for each boundary crossed, which is itself uncertain by up to twofold, the median resistance of clean coincidence boundaries was about 90% in Al, 20% in Cu and 20% in Ni. Against less certain measurements it was about 50% in Au and 80% in Mo. Aluminium's coherent twin resisted 9 times as much as in its one measurement, in each of two programs. Earlier studies by this method missed too, as real boundaries in bulk metals resisted more than the calculated ones.", "doubts": ["Some of these results are doubtful; see the notes after them."], "results": {"r²SCAN": {"specific_resistance_fOhm_m2": 1.09, "conductance_per_fOhm_m2": 0.5045, "perfect_crystal's_ballistic_conductance_per_fOhm_m2": 1.12, "percent_of_channels_reflected": 55.2, "program's_estimate_of_the_k_sum's_error_in_the_conductance_percent": 0.8}, "PBEsol": {"specific_resistance_fOhm_m2": 1.03, "conductance_per_fOhm_m2": 0.5287, "perfect_crystal's_ballistic_conductance_per_fOhm_m2": 1.16, "percent_of_channels_reflected": 54.4, "program's_estimate_of_the_k_sum's_error_in_the_conductance_percent": 0.8}, "LAK": {"specific_resistance_fOhm_m2": 1.28, "conductance_per_fOhm_m2": 0.4464, "perfect_crystal's_ballistic_conductance_per_fOhm_m2": 1.04, "percent_of_channels_reflected": 57.0, "program's_estimate_of_the_k_sum's_error_in_the_conductance_percent": 0.8}, "PBEsol+SOC": {"specific_resistance_fOhm_m2": 1.18, "conductance_per_fOhm_m2": 0.4504, "perfect_crystal's_ballistic_conductance_per_fOhm_m2": 0.957, "percent_of_channels_reflected": 52.9, "program's_estimate_of_the_k_sum's_error_in_the_conductance_percent": 0.9}}, "range_across_methods_as_percent_of_their_mean": 21.7, "resistivity_that_one_such_boundary_across_a_line_every_10_nm_would_add_uOhm_cm": {"r²SCAN": 10.9, "PBEsol": 10.3, "LAK": 12.8, "PBEsol+SOC": 11.8}, "copper_calculated_likewise": {"boundary": "Σ5 (210)[001] symmetric tilt boundary", "specific_resistance_fOhm_m2": {"r²SCAN": 0.142, "PBEsol": 0.14, "LAK": 0.146}, "this_boundary's_over_that": {"r²SCAN": 7.7, "PBEsol": 7.4, "LAK": 8.8}}, "the_boundary": {"about": "In r²SCAN, for the clean boundary in the periodic bicrystal. A bond joins atoms within 3.32 Å. An atom is disturbed if its neighbours lie, as a root mean square, over a tenth of the shortest bond from their places in either grain. The grains are distorted even in their middles, so the bicrystal's two boundaries interact. ", "lattice_constants_A": [2.758, 2.758, 4.462], "energy_J_m2": 1.528, "excess_volume_A3_per_A2": 0.17, "repeat's_area_A2": 37.5, "the_boundary's_plane_is": "no mirror or glide plane", "disturbed_atoms_per_nm2": 40.0, "net_bonds_missing_per_nm2": 2.7, "shortest_distances_A": {"bicrystal": {"Re–Re": 2.45}, "bulk": {"Re–Re": 2.74}}}, "its_electrons": {"method": "r²SCAN", "percent_reflected_at_0.15_eV_below_the_Fermi_level_at_it_and_0.15_eV_above": [57, 55, 54], "least_and_most_Bader_charge_e": {"between_the_crystals": {"Re": [-0.06, 0.08]}, "in_the_lower_crystal": {"Re": 0.0}}}, "structure": {"repeat_in_the_plane_A": [[2.7583, 0.0, 0.0], [-1.3791, 13.5973, 0.0]], "lower_crystal": {"fills_the_heights_below_A": 0.499, "vectors_A": [[-2.7583, 0.0, 0.0], [-1.3791, -13.5973, 0.0], [0.0, -4.3926, 0.7839]], "atoms_A": [["Re", 0.0, 8.795, 5.79], ["Re", 1.379, 11.131, 6.182]]}, "atoms_between_A": [["Re", 0.0, 1.088, 0.708], ["Re", 0.0, 7.946, 1.07], ["Re", 1.379, 10.297, 1.485], ["Re", 0.0, 3.556, 1.88], ["Re", 1.379, 5.886, 2.272], ["Re", 1.379, 12.772, 2.67], ["Re", 1.379, 1.512, 3.066], ["Re", 1.379, 8.363, 3.394], ["Re", 0.0, 10.723, 3.84], ["Re", 1.379, 3.959, 4.246], ["Re", 0.0, 6.307, 4.624], ["Re", 0.0, 13.19, 5.042], ["Re", 0.0, 1.899, 5.434], ["Re", 0.0, 8.771, 5.684], ["Re", 1.379, 11.184, 6.208], ["Re", 0.0, 4.403, 6.607], ["Re", 1.379, 6.709, 7.005], ["Re", 1.379, 13.548, 7.465], ["Re", 1.379, 2.361, 7.744], ["Re", 1.379, 9.182, 7.905], ["Re", 0.0, 11.464, 8.709], ["Re", 1.379, 4.907, 8.964], ["Re", 0.0, 7.327, 9.455], ["Re", 1.379, 0.417, 9.849], ["Re", 0.0, 2.731, 9.997], ["Re", 1.379, 9.594, 10.306], ["Re", 1.379, 12.062, 11.131], ["Re", 0.0, 5.461, 11.338], ["Re", 1.379, 7.64, 12.128], ["Re", 1.379, 3.332, 12.134], ["Re", 0.0, 0.993, 12.26], ["Re", 0.0, 9.964, 12.532], ["Re", 0.0, 12.544, 13.481], ["Re", 1.379, 5.582, 13.773], ["Re", 0.0, 3.221, 14.27], ["Re", 0.0, 7.842, 14.659], ["Re", 1.379, 10.327, 14.721], ["Re", 0.0, 0.742, 15.186], ["Re", 0.0, 5.268, 16.087], ["Re", 0.0, 12.146, 16.015], ["Re", 1.379, 2.826, 16.538], ["Re", 0.0, 9.575, 16.963], ["Re", 1.379, 7.292, 17.161], ["Re", 1.379, 0.483, 17.727], ["Re", 1.379, 11.635, 18.214], ["Re", 1.379, 4.828, 18.436], ["Re", 0.0, 2.49, 18.899], ["Re", 1.379, 9.198, 19.285], ["Re", 0.0, 6.846, 19.605], ["Re", 0.0, 0.019, 20.082], ["Re", 0.0, 11.249, 20.508], ["Re", 0.0, 4.419, 20.819], ["Re", 1.379, 2.061, 21.242], ["Re", 0.0, 8.772, 21.632], ["Re", 1.379, 6.445, 22.002], ["Re", 0.0, 13.182, 22.432], ["Re", 1.379, 10.822, 22.825], ["Re", 1.379, 3.98, 23.186], ["Re", 0.0, 1.641, 23.593], ["Re", 1.379, 8.353, 23.981], ["Re", 0.0, 6.017, 24.374], ["Re", 1.379, 12.756, 24.771]], "upper_crystal": {"fills_the_heights_above_A": 24.969, "vectors_A": [[2.7583, 0.0, 0.0], [1.3791, 13.5973, 0.0], [0.0, 4.3926, 0.7839]], "atoms_A": [["Re", 1.379, 4.803, 18.502], ["Re", 0.0, 2.467, 18.894]]}}, "notes_on_the_results": {"doubts": ["The bicrystal in which it was searched was distorted even in its grains' middles, so thicker grains may have another form.", "In the transmission's longer slab r²SCAN leaves a force of 0.11 eV/Å on a relaxed atom."]}, "run_times": ["r²SCAN relaxation between two leads, in our DFT code (98 atoms): 319 s on 32 vCPUs (AMD EPYC 9755).", "r²SCAN transmission in our DFT code (138 atoms): 2,413 s on 32 vCPUs (AMD EPYC).", "PBEsol transmission in our DFT code (138 atoms): 1,515 s on 32 vCPUs (AMD EPYC).", "LAK transmission in our DFT code (138 atoms): 3,637 s on 32 vCPUs (AMD EPYC).", "PBEsol+SOC transmission in our DFT code (138 atoms): 799 s on one H100."]}